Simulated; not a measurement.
{"formula": "CuC6H8O4·2H2O", "space_group": "P-1", "property": "dielectric response", "method": {"name": "r²SCAN+rVV10 finite displacements for the vibrations and the Born charges, by forces and Berry phases, and HSE06 perturbation theory for the electronic permittivity, at 0 K, in its magnetic order", "program": "dft", "known_error": "In our tests of this method on magnetic insulators in which HSE06 gave a value, most of them with a U, the electronic permittivity was typically 5% from the measured one (12 crystals, whose mean errors reached 10%), and the static one typically 7% (15, many measured at room temperature, whose mean errors reached 21%), but no tested crystal was molecular or hydrogen-bonded or was made of layers or chains."}, "notes": ["Perturbation theory here doesn't take r²SCAN with spin, so the electronic permittivity is HSE06's, on the same structure.", "Any group that turns in the real crystal, and would add to the static permittivity, is held here in one orientation.", "The indices and the reflectance, at normal incidence, hold well below the gap and above the vibrations, and the polarisability is by Clausius and Mossotti's relation. A single permittivity is a mean over directions, and the single index and the reflectance follow from the mean electronic permittivity. The principal indices are listed lowest first, and the birefringence is their spread.", "Tensors have x along a and y in the plane of a and b, and a Born tensor is that of the atom at its site's listed position, with a row for each direction of the field. An element's sites are numbered in the structure's order.", "The listed frequencies are harmonic, at Γ and transverse, with each degenerate set given once. Stability away from Γ wasn't calculated.", "The remaining notes are on the crystal's structure and ground state.", "r²SCAN binds monovalent Cu in oxides too weakly against divalent Cu and the metal, by about 0.1 eV for each Cu atom in our test against measurement. So it makes Cu₂O unstable against CuO and Cu, though the real one is stable.", "Without a U, the gap in r²SCAN+rVV10 of a compound with moments on an open d shell can be several times too narrow.", "r²SCAN+rVV10 can choose the wrong magnetic order, or give one to a crystal that really has none."], "caution": "Some of these results are doubtful; see the notes after them.", "values": {"static_permittivity": 3.79, "electronic_permittivity": 2.61, "ionic_permittivity": 1.18, "refractive_index": 1.61, "principal_refractive_indices": [1.526, 1.619, 1.694], "birefringence": 0.168, "reflectance_below_the_gap": 0.055, "electronic_polarisability_Å3_per_formula_unit": 16.4, "static_permittivity_tensor": [[3.94, -0.66, 0.13], [-0.66, 3.74, -0.15], [0.13, -0.15, 3.67]], "electronic_permittivity_tensor": [[2.47, -0.16, 0.02], [-0.16, 2.53, -0.1], [0.02, -0.1, 2.83]], "born_charges_e": [{"site": "Cu", "mean": 1.75, "tensor": [[1.8, 0.34, 0.19], [0.34, 1.48, -0.19], [0.18, -0.31, 1.96]]}, {"site": "H1", "mean": -0.01, "tensor": [[-0.01, -0.13, -0.03], [-0.15, -0.04, 0.02], [-0.04, 0.01, 0.03]]}, {"site": "H2", "mean": 0.08, "tensor": [[0.02, -0.08, -0.01], [-0.06, 0.16, 0.09], [-0.04, 0.04, 0.05]]}, {"site": "H3", "mean": 0.01, "tensor": [[-0.05, 0.07, 0.04], [0.14, 0.1, 0], [0.05, -0.05, -0.03]]}, {"site": "H4", "mean": 0.72, "tensor": [[0.4, -0.35, -0.14], [-0.42, 1.43, 0.26], [-0.15, 0.27, 0.33]]}, {"site": "H5", "mean": -0.01, "tensor": [[-0.08, 0.11, 0.06], [0.12, 0.04, -0.05], [0.07, -0.06, 0]]}, {"site": "H6", "mean": 0.74, "tensor": [[0.82, -0.45, 0.62], [-0.37, 0.56, -0.46], [0.35, -0.38, 0.82]]}, {"site": "C1", "mean": -0.13, "tensor": [[0.07, 0.13, -0.08], [0, -0.17, 0.22], [-0.02, 0.21, -0.3]]}, {"site": "C2", "mean": 0.11, "tensor": [[0.17, 0.03, 0], [0.06, 0.02, -0.03], [-0.05, 0.07, 0.15]]}, {"site": "C3", "mean": 1.61, "tensor": [[1.22, -1.04, -0.62], [-0.82, 1.32, 0.18], [-0.69, 0.23, 2.29]]}, {"site": "O1", "mean": -1.41, "tensor": [[-0.83, 0.38, 0.58], [0.35, -1.21, -0.24], [0.48, 0.02, -2.21]]}, {"site": "O2", "mean": -1.34, "tensor": [[-1.35, 0.88, -0.13], [0.69, -1.5, 0.12], [0.14, -0.13, -1.17]]}, {"site": "O3", "mean": -1.23, "tensor": [[-1.28, 0.29, -0.4], [0.27, -1.45, -0.02], [-0.19, -0.07, -0.96]]}], "infrared_active_frequencies_cm-1": [71, 106, 127, 164, 189, 224, 240, 288, 326, 382, 467, 550, 645, 716, 740, 790, 905, 919, 950, 993, 1052, 1152, 1223, 1305, 1336, 1406, 1459, 1496, 1578, 1670, 2935, 3018, 3037, 3073, 3095, 3151], "permittivity_that_each_adds": [0.01, 0.1, 0.06, 0.11, 0.06, 0.06, 0.09, 0.1, 0.09, 0.08, 0.01, 0.0, 0.01, 0.01, 0.04, 0.03, 0.02, 0.03, 0.0, 0.01, 0.0, 0.0, 0.0, 0.01, 0.02, 0.03, 0.01, 0.01, 0.07, 0.0, 0.05, 0.0, 0.0, 0.0, 0.0, 0.04], "other_optical_frequencies_cm-1": [79, 106, 133, 165, 211, 221, 253, 300, 376, 429, 534, 649, 721, 787, 830, 917, 958, 997, 1060, 1089, 1092, 1262, 1287, 1318, 1378, 1421, 1462, 1500, 1585, 1676, 2960, 3015, 3028, 3057, 3092, 3149], "highest_polar_longitudinal_frequency_cm-1": 3231}, "structure": {"cell": {"a": 3.719, "b": 4.735, "c": 11.396, "alpha": 82.76, "beta": 83.28, "gamma": 85.82}, "sites": [["Cu", "1a", 0, 0, 0], ["H", "2i", 0.1258, 0.7912, 0.4415], ["H", "2i", 0.2328, 0.6719, 0.6606], ["H", "2i", 0.2209, 0.4032, 0.3063], ["H", "2i", 0.2307, 0.3931, 0.0963], ["H", "2i", 0.3274, 0.2925, 0.5225], ["H", "2i", 0.4283, 0.0955, 0.1485], ["C", "2i", -0.0468, 0.5004, 0.3326], ["C", "2i", 0.0557, 0.3843, 0.5482], ["C", "2i", 0.1505, 0.2765, 0.7662], ["O", "2i", 0.0061, 0.6923, 0.1285], ["O", "2i", 0.376, 0.0777, 0.7448], ["O", "2i", 0.3348, 0.2041, 0.0755]], "relaxed_in": "r²SCAN+rVV10", "starting_structure": "a measured one from the Crystallography Open Database"}, "ground_state": {"method": "r²SCAN+rVV10", "program": "dft", "energy_above_hull_meV_per_atom": 115, "magnetic_order": "ferromagnetic", "kind_of_order_is_decided_in_this_method": false}, "notes_on_the_results": {"notes": ["Of the 1.18 that the ions add to the mean permittivity, 0.11 comes from the vibration at 164 cm⁻¹ (kinetic energy 58% O, 27% C and 12% H), 0.10 from that at 106 cm⁻¹ (44% C, 32% Cu and 14% O) and 0.10 from that at 288 cm⁻¹ (71% O and 14% Cu). The polar vibrations' mean frequency, weighted by what each adds and taken over inverse squares, is 220 cm⁻¹. That leaves out those under 106 cm⁻¹, which together add only 0.01.", "The lowest optical vibration's kinetic energy is 40% C, 28% O and 23% Cu, and the highest one's 94% H.", "A proton lies in a short hydrogen bond, which harmonic vibrations describe poorly.", "The structure's symmetry forbids piezoelectricity.", "For comparison, the crystal was relaxed again and calculated wholly in PBEsol, with a U of 7 eV on Cu, without dispersion forces. Its volume there is 5.3% larger. Its gap on the k-mesh is then 1.96 eV. That gives a mean electronic permittivity of 2.79 and a static one of 3.98, with the lowest vibration at 70 cm⁻¹. That relaxation, and any run in PBEsol with phonons or Berry phases, count in this record's times, but not in its values.", "The remaining notes are on the crystal's structure and ground state.", "Its volume ends 7% smaller than in the measured structure from which it began. The calculation leaves out thermal and zero-point expansion.", "The magnetic order is undecided, since the lowest states are too close to rank with confidence.", "The gap depends on the order: in r²SCAN+rVV10 and on the same k-points, another state, with opposed spins and no net moment, has a gap that is 0.20 eV wider."]}, "run_times": {"this_property": ["r²SCAN+rVV10 finite-difference Γ-point phonons with their ground state (25 atoms, 80 k-points, spin-polarised): 8.2 min on 16 vCPUs (AMD EPYC).", "r²SCAN+rVV10 single point with Berry-phase polarisation, 76 runs (25 atoms, 144 k-points, spin-polarised): 14 to 25 s each on 16 vCPUs, summing to 24 min.", "HSE06 single point (25 atoms, 24 k-points, spin-polarised): 19 s on 16 vCPUs (AMD EPYC).", "HSE06 DFPT permittivity and Born charges with their ground state (25 atoms, 24 k-points, further k-points of its own for the field's response, spin-polarised): 3.7 min on 16 vCPUs (AMD EPYC).", "PBEsol+U single point, 2 runs (25 atoms, 48 k-points, spin-polarised): 12 to 14 s each on 4 vCPUs (AMD EPYC).", "PBEsol+U search for the lowest filling of the orbitals (25 atoms, 12 k-points, spin-polarised, light settings): 7 s on 4 vCPUs (AMD EPYC).", "PBEsol+U relaxation, 3 runs (25 atoms, spin-polarised): from 12 s (48 k-points, 2 steps) to 26 s (48 k-points, 14 steps) on 16 vCPUs (AMD EPYC), summing to 61 s.", "PBEsol+U single point with band energies, 2 runs (25 atoms, 210 k-points, spin-polarised): 15 s (bands at 29 k-points) and 20 s (bands at 182 k-points) on 16 vCPUs (AMD EPYC).", "PBEsol+U DFPT Γ-point phonons, permittivity and Born charges with their ground state (25 atoms, 80 k-points, further k-points of its own for the field's response, spin-polarised): 78 s on 16 vCPUs (AMD EPYC).", "Together these used 10 vCPU-hours."]}}